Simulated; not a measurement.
{"title": "H₂O breaking the Si–N back bond of (*NH)₃SiF, on α-cristobalite SiO₂(101) with 4.9 single silanols per nm²", "sort": "cleavage of a back bond", "process": "chemical etching, by neutral molecules or atoms in a vacuum, with no ions, light or solvent", "equation": "(*NH)₃SiF + H₂O(g) → (*NH)₂SiF(OH) + *NH₂", "notation": "A star marks an atom that is bound to the rest of the solid, a dot a dangling bond, and (g) one molecule or atom in the gas.", "surface": "α-cristobalite SiO₂(101) with 4.9 single silanols per nm². NH took the place of three of the O atoms that bind the reacting atom to the solid. On the reacting Si atom, F took the place of OH.", "molecules": ["H₂O, water"], "series": [{"series": "A molecule breaks one of a surface atom's bonds (the proton's relay: none; the surface: α-cristobalite SiO₂(101) with 4.9 single silanols per nm²; the site: 1; the bond: to *NH (a back bond); the atom's end groups: F; the atom's bonds to the solid: 3; the atom's replaced neighbours: 3 NH)", "what_changes": "the etchant", "here": "H₂O"}, {"series": "A molecule breaks one of a surface atom's bonds (the etchant: H₂O; the proton's relay: none; the surface: α-cristobalite SiO₂(101) with 4.9 single silanols per nm²; the site: 1; the atom's end groups: F; the atom's bonds to the solid: 3; the kind of bond: one to the solid)", "what_changes": "the atom's replaced neighbours, and where an atom has unlike bonds the one that breaks", "here": "3 NH, bond to *NH (a back bond)"}], "method": {"slab": "The slab was cut from the bulk crystal, with two sheets of tetrahedra. Its lowest layers are held at the bulk's places, and their cut bonds are capped with H. Its top was annealed with the learned potential PET-MAD-S 1.6, and r²SCAN+rVV10 then chose among several forms. For this record DFT relaxed all but the 40 held atoms of the slab's 114 (Si₃₂N₃H₁₈O₆₀F), in a periodic cell of 12.86 by 12.86 Å at 99° (1.63 nm²) that is 25 Å high.", "dft": "Plane-wave PAW DFT, with a cutoff of 570 eV (around which the plane waves fade out), the Γ point alone, Gaussian smearing of 0.01 eV and a dipole correction. Each gas is one molecule in a box, at the same cutoff. Structures were converged on r²SCAN+rVV10's own forces, to 0.03 eV/Å unless a doubt says otherwise, by our optimiser, in which a learned potential only chooses the next point. Each energy is then a single point with a search for lower electronic states, magnetic ones included. The values in HSE06-D3(BJ), rev-vdW-DF2, RPBE and ωB97M-V are such single points on r²SCAN+rVV10's structures, and not those methods' own minima or saddles. RPBE has no dispersion term, so can put a state that dispersion binds, as it does a large adsorbed molecule, far too high.", "search": "Paths were searched with the potential PET-MAD (PET-MAD-S 1.6, learned from r²SCAN without spin), with D3(BJ) added. From 3 choices of reacting atoms it relaxed 167 poses with the bonds half made, tried to climb from 17 of them to saddles, and drove the bonds from 16 other starts, and found 31 paths, repeats included. 8 of the lowest paths were then tried in DFT. The record gives one that runs downhill from the gas if there is one, and otherwise the lowest, preferring those without side reactions. Each saddle has a negative curvature in DFT, and was followed down on both sides. A lower path, or another reaction altogether, may exist. Any barrier between the gas and the path's start wasn't searched for in DFT. Beside those counts, a second search from 32 new starts, with another learned potential, offered DFT two further paths. The path that is given came from it. The lowest product was also sought by a second search, from new starts.", "clusters": "A value “on a cluster” is the slab's in ωB97M-V, plus the named method's less ωB97M-V's on H10FN3OSi2, which is cut from each structure around the reacting atoms, with H on its 5 cut bonds. A gas is its own cluster. Those runs are the DFT code's, all-electron and scalar-relativistic, with the functionals in x2c-TZVPPall with added diffuse functions, and with no counterpoise correction. CCSD(T) is on restricted Hartree–Fock orbitals, with a frozen core and frozen natural orbitals, in x2c-TZVPPall, and MP2 adds the step to x2c-QZVPPall with diffuse functions, without extrapolating. Whatever the cluster leaves out, such as most of a molecule's binding by dispersion, stays the hybrid's. As a test of the cut, the change from r²SCAN+rVV10 to ωB97M-V in the barrier differs by 0.06 eV between cluster and slab, or 4% of that value. The lowest product has a cluster of its own, around its reacting atoms and any other changed bonds, which is cut from the surface before the step too. No test of that cut is given.", "zero_point_terms": "They are harmonic, from the vibrations of 12 atoms at and around the reacting bonds, with all the others held.", "warnings": "The optimiser's points go through the program's interface for dynamics, which can warn of a trajectory's energy whenever the search jumps to an unrelated structure. A real change of electronic state at a given structure shows against its single point, and is then listed as a doubt."}, "known_errors": ["Where 17 saddles from the same search were set against experiments, mostly for small molecules on silicon and metals, r²SCAN+rVV10's energy from the gas was off by 0.38 eV on average (70% of their mean size), and too low in 16. Against seven measured activation energies of eliminations from silanes, halodisilanes and germanes in the gas, r²SCAN+rVV10 with zero-point terms was off by 0.18 eV on average (8%), and missed our mark on the changes between like reactions (0.28 eV off, or about 100% of their mean size). On those molecules ωB97M-V (7%) and CCSD(T) (5%) met our marks. The highest step of one atom's removal didn't predict the measured activation energies of eight whole etches of Si and SiO₂, and missed our mark. Three of those, all by halogens or their atoms, had a stage for which no path to a stable product was found, and the other five were off by 0.8 eV on average (about 80%).", "In a random 44 steps with a whole barrier, a harder search from another seed moved that by a mean 0.04 eV (3%), and lowered no highest saddle by over 0.05 eV, but in two it found only a barrier 0.3 or 0.5 eV (5 or 48%) higher. Of eight with a partial or stray path, it lowered one by 1.05 eV (75% of those barriers' mean). Of 11 with no barrier, it gave a saddle in one. ", "Energies are electronic ones, extrapolated to no smearing, with no zero-point, thermal or entropy terms and no spin–orbit coupling. They hold for this slab and coverage, and the slab's size wasn't varied for this case."], "reacting_bonds": {"mechanism_searched": "The reacting Si atom gains OH, and the N atom from which it parts gains H.", "site_and_mechanism": "directly", "bonds_to_form": ["Si81–O115", "N85–H116"], "bonds_to_break": ["O115–H116", "Si81–N85"]}, "outcome": "One saddle was found on the path.", "values": [{"quantity": "barrier", "definition": "The energy of the saddle less that of the adsorbed complex. The path itself starts 0.32 eV above the latter, and no barrier between those two was calculated.", "eV": {"r²SCAN+rVV10": 1.5, "CCSD(T) on a cluster": 1.66, "HSE06-D3(BJ)": 1.57, "rev-vdW-DF2": 1.44, "RPBE": 1.54, "ωB97M-V": 1.61}, "agreement": "The slab's 4 methods with dispersion span 0.17 eV, or 11% of r²SCAN+rVV10's value.", "zero_point_term_to_add_eV": {"r²SCAN+rVV10": -0.09}}, {"quantity": "saddle's energy from the gas", "definition": "The energy of the saddle less that of the reactants apart. It's negative where the saddle lies below the gas's level.", "eV": {"r²SCAN+rVV10": 0.77, "CCSD(T) on a cluster": 1.0, "HSE06-D3(BJ)": 0.87, "rev-vdW-DF2": 0.77, "RPBE": 1.17, "ωB97M-V": 0.94}, "agreement": "The slab's 4 methods with dispersion agree on the sign, and span 0.17 eV, or 22% of r²SCAN+rVV10's value. RPBE, without dispersion, has the same sign as r²SCAN+rVV10.", "zero_point_term_to_add_eV": {"r²SCAN+rVV10": 0.03}}, {"quantity": "reverse barrier", "definition": "The energy of the saddle less that of the path's end.", "eV": {"r²SCAN+rVV10": 0.89, "CCSD(T) on a cluster": 1.01, "HSE06-D3(BJ)": 0.85, "rev-vdW-DF2": 0.71, "RPBE": 0.55, "ωB97M-V": 1.0}, "agreement": "The slab's 4 methods with dispersion span 0.29 eV, or 33% of r²SCAN+rVV10's value.", "zero_point_term_to_add_eV": {"r²SCAN+rVV10": -0.1}}, {"quantity": "adsorption energy", "definition": "The energy of the adsorbed complex less that of the reactants apart. It's negative where the gas binds, before it reacts. Only places near the reacting sites were searched.", "eV": {"CCSD(T) on a cluster": -0.67, "HSE06-D3(BJ)": -0.7, "rev-vdW-DF2": -0.68, "RPBE": -0.37, "ωB97M-V": -0.67}, "zero_point_term_to_add_eV": {"r²SCAN+rVV10": 0.11}}, {"quantity": "reaction energy", "definition": "The energy of the path's end less that of the reactants apart. It's negative where the step releases energy. The product is the minimum in which this path ends, and may not be the lowest.", "eV": {"r²SCAN+rVV10": -0.11, "CCSD(T) on a cluster": -0.01, "HSE06-D3(BJ)": 0.02, "rev-vdW-DF2": 0.06, "RPBE": 0.62, "ωB97M-V": -0.06}, "agreement": "The slab's 4 methods with dispersion disagree on the sign, and span 0.17 eV, or 155% of r²SCAN+rVV10's value. RPBE, without dispersion, has the opposite sign to r²SCAN+rVV10.", "zero_point_term_to_add_eV": {"r²SCAN+rVV10": 0.12}}, {"quantity": "reaction energy to the lowest product found", "definition": "The same equation's energy, to the lowest product of a separate search over sites and conformers, which a learned potential proposed and DFT relaxed. No path to that product was calculated. This case's series take this value. Its route or site: directly. In it N57 is bonded to H113, H116 and Si53; Si81 is bonded to F114, O115, N78 and N85; O115 is bonded to H117 and Si81; H116 is bonded to N57.", "eV": {"r²SCAN+rVV10": -0.57, "CCSD(T) on a cluster": -0.49, "HSE06-D3(BJ)": -0.46, "rev-vdW-DF2": -0.48, "RPBE": -0.05, "ωB97M-V": -0.51}, "agreement": "The slab's 4 methods with dispersion agree on the sign, and span 0.11 eV, or 19% of r²SCAN+rVV10's value. RPBE, without dispersion, has the same sign as r²SCAN+rVV10."}], "rate_constants": {"about": "log₁₀ of rates in s⁻¹ over one saddle at one site, by harmonic transition-state theory. Each takes its method's energies, and r²SCAN+rVV10's quantum vibrations of the atoms that the zero-point terms cover, with those under 50 cm⁻¹ raised to that. The spread is that of the methods with dispersion. It isn't the whole error, since tunnelling, other paths, anharmonic motion and the other atoms' entropy are left out. None is given where a barrier is too low for the theory, or from a molecule that the method binds by under 3kT. They haven't been checked against measurements, and aren't rates of growth or etching.", "tables": [{"of": "From the gas over the saddle. It's for a free site and an ideal gas at 1 Torr, and holds while adsorbed molecules mostly desorb again. None is given where they would mostly fill the site.", "rates": [{"celsius": 25, "log10_per_second": {"r²SCAN+rVV10": null, "CCSD(T) on a cluster": -15.1, "HSE06-D3(BJ)": -12.9, "rev-vdW-DF2": -11.2, "RPBE": -18.0, "ωB97M-V": -14.1}}, {"celsius": 250, "log10_per_second": {"r²SCAN+rVV10": -5.8, "CCSD(T) on a cluster": -8.0, "HSE06-D3(BJ)": -6.7, "rev-vdW-DF2": -5.7, "RPBE": -9.6, "ωB97M-V": -7.4}, "spread_in_decades": 2.3}, {"celsius": 600, "log10_per_second": {"r²SCAN+rVV10": -2.8, "CCSD(T) on a cluster": -4.1, "HSE06-D3(BJ)": -3.3, "rev-vdW-DF2": -2.7, "RPBE": -5.0, "ωB97M-V": -3.7}, "spread_in_decades": 1.4}]}, {"of": "From the adsorbed complex over the saddle. The molecule can desorb instead, so this doesn't rank gases by how readily they react.", "rates": [{"celsius": 25, "log10_per_second": {"r²SCAN+rVV10": -11.7, "CCSD(T) on a cluster": -14.5, "HSE06-D3(BJ)": -12.9, "rev-vdW-DF2": -10.7, "RPBE": -12.3, "ωB97M-V": -13.5}, "spread_in_decades": 3.8}, {"celsius": 250, "log10_per_second": {"r²SCAN+rVV10": -1.6, "CCSD(T) on a cluster": -3.1, "HSE06-D3(BJ)": -2.2, "rev-vdW-DF2": -1.0, "RPBE": -1.9, "ωB97M-V": -2.6}, "spread_in_decades": 2.1}, {"celsius": 600, "log10_per_second": {"r²SCAN+rVV10": 3.8, "CCSD(T) on a cluster": 2.9, "HSE06-D3(BJ)": 3.4, "rev-vdW-DF2": 4.2, "RPBE": 3.6, "ωB97M-V": 3.2}, "spread_in_decades": 1.3}]}, {"of": "Backwards from the path's end over the saddle.", "rates": [{"celsius": 25, "log10_per_second": {"r²SCAN+rVV10": -1.0, "CCSD(T) on a cluster": -3.1, "HSE06-D3(BJ)": -0.3, "rev-vdW-DF2": 2.0, "RPBE": 4.8, "ωB97M-V": -2.8}, "spread_in_decades": 5.1}, {"celsius": 250, "log10_per_second": {"r²SCAN+rVV10": 4.7, "CCSD(T) on a cluster": 3.5, "HSE06-D3(BJ)": 5.1, "rev-vdW-DF2": 6.4, "RPBE": 8.0, "ωB97M-V": 3.7}, "spread_in_decades": 2.9}, {"celsius": 600, "log10_per_second": {"r²SCAN+rVV10": 7.8, "CCSD(T) on a cluster": 7.0, "HSE06-D3(BJ)": 8.0, "rev-vdW-DF2": 8.8, "RPBE": 9.7, "ωB97M-V": 7.1}, "spread_in_decades": 1.8}]}]}, "states": {"about": "All of these are r²SCAN+rVV10's, unless a key names another method. An atom's number is its place in the cell, and a bonded neighbour is any atom within about 1.3 times the sum of the covalent radii, which at a saddle can be a mere contact. Energies count from the surface before the step, with any arriving gas far away. An imaginary wavenumber is from DFT's curvature along a direction that the optimiser's model gave, so its size is a lower limit. Stiff vibrations are the harmonic ones above 1300 cm⁻¹, of the atoms around the reacting bonds alone. A slab's gap and edges are those of the whole thin slab at its k-points, surface states and underside included, so they aren't the material's own. Where a molecule has no bound empty level, its LUMO is a state of its box. The dipole is the whole cell's, and is positive where its positive end is on top.", "in_order": [{"state": "the surface before the step", "is": "a minimum", "lengths_Å": {"Si81–N85": 1.7}, "stiff_vibrations_per_cm": [3515, 3519, 3543], "bonded_neighbours_Å": {"Si81": "F114 1.60, N85 1.70, N57 1.70, N78 1.71", "N85": "H111 1.01, Si61 1.70, Si81 1.70"}, "bader_charges_e": {"Si81": 3.28, "N85": -2.0}, "gap_eV": {"r²SCAN+rVV10": 5.53, "HSE06-D3(BJ)": 6.44}, "band_edges_from_the_vacuum_eV": {"r²SCAN+rVV10": {"highest_filled": -7.02, "lowest_empty": -1.49}, "HSE06-D3(BJ)": {"highest_filled": -7.77, "lowest_empty": -1.33}}, "dipole_e_Å": 0.0, "angles_deg": {"Si81–N85–Si61": 134}}, {"state": "the arriving gas", "is": "a molecule of H₂O", "lengths_Å": {"O115–H116": 0.96}, "stiff_vibrations_per_cm": [1643, 3811, 3912], "bonded_neighbours_Å": {"O115": "H116 0.96, H117 0.96", "H116": "O115 0.96"}, "bader_charges_e": {"O115": -1.14, "H116": 0.57}, "homo_lumo_gap_eV": {"r²SCAN+rVV10": 7.22, "HSE06-D3(BJ)": 7.97}}, {"state": "the adsorbed complex", "is": "a minimum off the path, the lowest that was found with the gas whole, which may lie at another site", "lengths_Å": {"O115–H116": 0.97, "O115–H102": 1.67, "H117–F114": 1.91}, "stiff_vibrations_per_cm": [1676, 3509, 3519, 3548, 3704, 3784], "bonded_neighbours_Å": {"H102": "O98 1.00", "F114": "Si81 1.61", "O115": "H117 0.97, H116 0.97", "H116": "O115 0.97", "H117": "O115 0.97"}, "bader_charges_e": {"H102": 0.66, "F114": -0.88, "O115": -1.19, "H116": 0.61, "H117": 0.61, "sum over the atoms from the gas": 0.03}, "gap_eV": {"r²SCAN+rVV10": 5.59, "HSE06-D3(BJ)": 6.5}, "dipole_e_Å": -0.08}, {"state": "the path's start", "is": "a minimum", "energy_eV": -0.41, "lengths_Å": {"Si81–O115": 3.36, "N85–H116": 2.17, "O115–H116": 0.97, "Si81–N85": 1.72}}, {"state": "the saddle", "is": "a saddle", "energy_eV": 0.77, "lengths_Å": {"Si81–O115": 1.97, "N85–H116": 1.25, "O115–H116": 1.26, "Si81–N85": 1.85}, "angles_deg": {"H116–O115–Si81": 74, "N85–Si81–O115": 74, "O115–H116–N85": 133, "Si81–N85–H116": 79}, "imaginary_wavenumber_per_cm": 1061, "stiff_vibrations_per_cm": [1536, 1782, 3438, 3525, 3546, 3837], "bonded_neighbours_Å": {"Si81": "F114 1.64, N78 1.71, N57 1.75, N85 1.85, O115 1.97", "N85": "H111 1.02, H116 1.25, Si61 1.74, Si81 1.85", "O115": "H117 0.96, H116 1.26, Si81 1.97", "H116": "N85 1.25, O115 1.26"}, "bader_charges_e": {"Si81": 3.27, "N85": -1.87, "O115": -1.3, "H116": 0.57, "sum over the atoms from the gas": -0.15}, "gap_eV": {"r²SCAN+rVV10": 5.26, "HSE06-D3(BJ)": 6.12}, "dipole_e_Å": 0.16}, {"state": "the path's end", "is": "a minimum", "energy_eV": -0.11, "lengths_Å": {"Si81–O115": 1.65, "N85–H116": 1.01, "O115–H116": 2.79, "Si81–N85": 2.73}, "stiff_vibrations_per_cm": [1585, 3516, 3534, 3560, 3607, 3853], "bonded_neighbours_Å": {"Si81": "F114 1.63, O115 1.65, N57 1.70, N78 1.71", "N85": "H111 1.01, H116 1.01, Si61 1.70", "O115": "H117 0.96, Si81 1.65", "H116": "N85 1.01"}, "bader_charges_e": {"Si81": 3.28, "N85": -1.59, "O115": -1.43, "H116": 0.4, "sum over the atoms from the gas": -0.44}, "gap_eV": {"r²SCAN+rVV10": 5.4, "HSE06-D3(BJ)": 6.24}, "dipole_e_Å": 0.19}]}, "structures": {"about": "Positions in Å of the reacting groups and the atoms that hold them, with the vacuum along +z. The minima and saddles are r²SCAN+rVV10's. The slab is periodic in its plane, so two bonded atoms may be printed a cell apart.", "the path's start": "N57 5.15 11.13 11.52; Si61 7.46 14.06 11.86; N78 3.76 13.27 12.53; Si81 5.11 12.26 12.78; N85 6.51 13.22 13.02; H111 7.12 12.84 13.74; F114 5.03 11.40 14.13; O115 4.75 14.96 14.76; H116 5.58 14.63 14.37; H117 4.91 15.90 14.90", "the saddle": "N57 5.20 11.24 11.56; Si61 7.51 14.02 11.83; N78 3.76 13.23 12.55; Si81 5.06 12.22 13.01; N85 6.73 13.01 13.01; H111 7.39 12.25 13.21; F114 5.02 10.93 14.02; O115 5.14 13.30 14.65; H116 6.26 13.43 14.09; H117 5.16 12.80 15.47", "the path's end": "N57 5.39 11.33 11.65; Si61 7.51 14.31 11.78; N78 3.57 13.12 12.67; Si81 4.65 11.85 13.09; N85 6.50 13.86 13.07; H111 6.92 13.26 13.77; F114 3.80 10.53 13.51; O115 5.43 12.05 14.52; H116 6.02 14.60 13.56; H117 5.14 11.42 15.19"}, "run_times": ["relaxations with the learned potential PET-MAD and D3(BJ) (114 atoms): 102 s on 8 vCPUs (Intel Xeon).", "r²SCAN+rVV10 relaxation, with the learned potential PET-MAD choosing the steps, 11 runs (114 to 117 atoms): 35 to 136 s each on 16 vCPUs (AMD EPYC, AMD EPYC 9755, Intel Xeon, Intel Xeon 6975P-C).", "r²SCAN+rVV10 single point, with a search for lower electronic states, 14 runs (114 to 117 atoms): 50 to 193 s each on 16 vCPUs (AMD EPYC, AMD EPYC 9755, Intel Xeon).", "search for the lowest product with the learned potential PET-MAD and D3(BJ) (117 atoms): 354 s on 16 vCPUs (AMD EPYC).", "search for the step's paths with the learned potential PET-MAD and D3(BJ) (117 atoms): 2,790 s on 16 vCPUs (AMD EPYC).", "starts for a second search with the learned potential PET-MAD and D3(BJ) (117 atoms): 337 s on 8 vCPUs (Intel Xeon).", "searches for saddles and their ends with a learned potential, and not DFT (117 atoms): 162 s on one shared H100.", "single points on a second search's paths with the learned potential PET-MAD and D3(BJ) (117 atoms): 84 s on 4 vCPUs (Intel Xeon).", "r²SCAN+rVV10 relaxation of a molecule in the DFT code, with the learned potential PET-MAD choosing the steps (3 atoms): 12 s on 8 vCPUs (AMD EPYC).", "r²SCAN+rVV10 single point of a molecule in the DFT code, with a search for lower electronic states (3 atoms): 12 s on 8 vCPUs (AMD EPYC).", "r²SCAN+rVV10 search for saddles and their ends in the DFT code, with the learned potential PET-MAD choosing the steps (117 atoms): 1,109 s on 16 vCPUs (AMD EPYC).", "first guesses at the step's saddles with the learned potential PET-MAD and D3(BJ) (117 atoms): 381 s on 16 vCPUs (AMD EPYC).", "relaxations with a learned potential, and not DFT (117 atoms): 70 s on one shared H100.", "checks of the proposed structures with the learned potential PET-MAD and D3(BJ) (117 atoms): 29 s on 8 vCPUs (AMD EPYC).", "rev-vdW-DF2 single point, with a search for lower electronic states, 2 runs (114 to 117 atoms): 49 to 70 s each on 16 vCPUs (AMD EPYC, Intel Xeon 6975P-C).", "RPBE single point, with a search for lower electronic states, 2 runs (114 to 117 atoms): 26 to 31 s each on 16 vCPUs (AMD EPYC).", "HSE06-D3(BJ) single point, with a search for lower electronic states, 2 runs (114 to 117 atoms): 155 to 369 s each on 16 vCPUs (AMD EPYC, Intel Xeon).", "ωB97M-V single point, with a search for lower electronic states, 2 runs (114 to 117 atoms): 683 to 803 s each on 16 vCPUs (Intel Xeon).", "rev-vdW-DF2 single point of a molecule in the DFT code, with a search for lower electronic states (3 atoms): 13 s on 8 vCPUs (AMD EPYC).", "RPBE single point of a molecule in the DFT code, with a search for lower electronic states (3 atoms): 6 s on 8 vCPUs (AMD EPYC).", "HSE06-D3(BJ) single point of a molecule in the DFT code, with a search for lower electronic states (3 atoms): 12 s on 8 vCPUs (AMD EPYC).", "ωB97M-V single point of a molecule in the DFT code, with a search for lower electronic states (3 atoms): 32 s on 8 vCPUs (AMD EPYC).", "rev-vdW-DF2 single points on 3 structures in the DFT code, with a search for lower electronic states (117 atoms): 106 s on 16 vCPUs (AMD EPYC).", "RPBE single points on 3 structures in the DFT code, with a search for lower electronic states (117 atoms): 146 s on 16 vCPUs (AMD EPYC 9755).", "HSE06-D3(BJ) single points on 3 structures in the DFT code, with a search for lower electronic states (117 atoms): 1,047 s on 16 vCPUs (Intel Xeon).", "ωB97M-V single points on 3 structures in the DFT code, with a search for lower electronic states (117 atoms): 1,839 s on 16 vCPUs (AMD EPYC).", "r²SCAN+rVV10 force constants by finite differences in the DFT code, 4 runs (114 to 117 atoms): 895 to 992 s each on 16 vCPUs (AMD EPYC, AMD EPYC 9755, Intel Xeon).", "r²SCAN+rVV10 force constants by finite differences in the DFT code (3 atoms): 34 s on 8 vCPUs (AMD EPYC).", "single points of a molecule or a capped cluster in HSE06-D3(BJ), ωB97M-V, r²SCAN+rVV10, in a triple-zeta basis, in the DFT code, 7 runs (3 to 17 atoms): 4 to 18 s each on 8 vCPUs (AMD EPYC, AMD EPYC 9755, Intel Xeon).", "CCSD(T) of a molecule or a capped cluster in a triple-zeta basis, with MP2 in a quadruple-zeta one, in the DFT code, 6 runs (14 to 17 atoms): 29 to 72 s each on 16 vCPUs (AMD EPYC, AMD EPYC 9755, Intel Xeon).", "CCSD(T) of a molecule or a capped cluster in a triple-zeta basis, with MP2 in a quadruple-zeta one, in the DFT code (3 atoms): 4 s on 8 vCPUs (AMD EPYC)."]}